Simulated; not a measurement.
{"formula": "Rb2SeF6", "space_group": "P-3m1", "property": "band gap", "method": {"name": "HSE06, without phonons or spin–orbit coupling, but for the values that name the coupling", "program": "dft"}, "notes": ["HSE06's band edges were sought on its k-mesh, at points where the ground state's bands lie at or near their edges, and where its own levels pointed to a narrower gap. So a place that symmetry doesn't fix is usually taken from those bands, and is only rough.", "Coordinates of k are in the reciprocal axes of the conventional cell."], "values": {"band_gap_eV": 5.42, "gap_type": "indirect", "valence_top_at": "H", "conduction_bottom_at": "near k = (0, 0, 0.22)", "least_direct_gap_eV": 5.75, "least_direct_gap_at": "A", "band_gap_with_spin_orbit_eV": 5.37}, "structure": {"cell": {"a": 5.983, "c": 4.801}, "sites": [["Rb", "2d", "1/3", "2/3", 0.2931], ["Se", "1a", 0, 0, 0], ["F", "6i", 0.1573, 0.8427, 0.7773]], "relaxed_in": "r²SCAN", "starting_structure": "a calculated one, made by putting other elements into a structure from the Materials Project or the Crystallography Open Database and relaxing it with the learned potential PET-OMat"}, "ground_state": {"method": "r²SCAN", "program": "dft", "energy_above_hull_meV_per_atom": 0, "band_gap_eV": 4.44, "magnetic_order": "none"}, "notes_on_the_results": {"notes": ["The gap with spin–orbit coupling is HSE06's, less the 0.05 eV that the coupling takes from the gap in r²SCAN on this structure."], "on_the_method": {"known_error": "In our tests on ten ionic halides to which it gave 4 to 6 eV, HSE06 was 1.1 to 2.6 eV narrower than the measured band gap."}}, "run_times": {"this_property": ["HSE06 single point with band energies (9 atoms, 48 k-points, bands at 1 k-point): 12 s on 16 vCPUs (Intel Xeon).", "r²SCAN+SOC single point with band energies (9 atoms, 80 k-points, with a search for the band edges over many further k-points): 4 s on 16 vCPUs (AMD EPYC).", "Together these used 4.3 vCPU-minutes.", "Of these, the runs added for a study of the band edges with spin–orbit coupling (methods run: r²SCAN+SOC) used 64 vCPU-seconds.", "A calculation may also rest on runs that weren't added for it."]}}